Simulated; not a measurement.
{"formula": "AgGeSbO5", "space_group": "C2/c", "property": "point defect", "of": {"defect": "W on Sb's site"}, "method": {"name": "r²SCAN supercell at one k-point, searched from several starting structures in PBEsol, relaxed in VASP, given its energies by single points in our DFT code, corrected for its size, and set against HSE06's band edges", "program": "VASP 6.6.1 for the supercells' structures, with our DFT code for their energies, our DFT code for the band edges and the permittivity, and pydefect 0.10.1 for the correction", "known_error": "Twenty donors' levels were 0.15 eV from measured ones on average, but the seven deeper than 0.1 eV were 0.4 off and the worst 1.4; formation energies were 0.5 eV off for Schottky and Frenkel pairs, nearly all in halides, and a like calculation of neutral oxygen vacancies was 0.8 eV off. All those tests but the oxygen vacancies' had VASP's energies for the supercells, and not our DFT code's. The cells weren't relaxed again in our DFT code, which would usually change the energies only slightly."}, "notes": ["Charges from +1 to −1 were calculated, in a supercell of 80 atoms whose images lie 10.3 Å apart. There, at one mean-value k-point, away from Γ, VASP relaxed ten defect structures with PBEsol, and then, with r²SCAN, the best at each charge that the defect held. A relaxation stops, often at its first step in the second functional, once it is predicted to gain under 4 meV more in the first or 8 meV in the second, and that gain is counted. One that runs out of steps may have up to 50 meV left. The size correction (after Kumagai and Oba) uses a static permittivity of 9.2 to 12.0 by axis.", "Only the nearest neighbours are listed, so longer bonds may be left out.", "Spin–orbit coupling is left out, though it is strong in the 5d shell of W, so any level or spin that involves that shell is less sure.", "The remaining notes are on the crystal's structure and ground state.", "r²SCAN puts Cu's and Ag's filled d levels too high, so such a compound's gap is typically 0.8 to 1.5 eV too narrow, and can close."], "caution": "Some of these results are doubtful; see the notes after them.", "values": {"host_band_gap_eV": 2.1, "stable_charges": [1, 0], "further_charges_may_be_stable": true, "transition_levels": [{"charges": "+1/0", "above_valence_band_eV": 2.06, "below_conduction_band_eV": 0.04, "kind": "shallow donor"}], "formation_energy_with_fermi_level_at_valence_band_top_eV": {"+1": -0.7, "0": 1.37}, "formation_energy_with_fermi_level_in_mid_gap_eV": 0.36, "growth_for_these_energies": {"favours_the_defect": "most", "chemical_potentials_from_elements_at_0_K_eV": {"W": -5.95, "Sb": -2.45}, "in_equilibrium_with": ["the phases into which the crystal would decompose, in its place", "elemental Ag", "solid AgSbO₃ from the Materials Project", "solid WO₃ from the Materials Project"]}}, "structure": {"cell": {"a": 6.84, "b": 8.999, "c": 7.301, "beta": 115.1}, "sites": [["Ag", "4e", 0, 0.3361, 0.25], ["Ge", "4e", 0, 0.6876, 0.25], ["Sb", "4a", 0, 0, 0], ["O", "4e", 0, 0.0754, 0.25], ["O", "8f", 0.1061, 0.2003, 0.6164], ["O", "8f", 0.1964, 0.4319, 0.9195]], "relaxed_in": "r²SCAN", "starting_structure": "a calculated one from the Alexandria database"}, "ground_state": {"method": "r²SCAN", "program": "our DFT code", "energy_above_hull_meV_per_atom": 17, "magnetic_order": "none"}, "notes_on_the_results": {"notes": ["Aligned by the mean electrostatic potential, HSE06's valence-band top lies 0.96 eV below r²SCAN's, and its conduction-band bottom 0.36 eV above r²SCAN's, whose gap is 0.79 eV with the supercell's settings. These values leave out spin–orbit coupling, which narrows the ground state's gap by 0.05 eV. Unless it is said below, a deep level stays put while those edges move, so its depth changes by that edge's shift.", "The formation energies and levels are from single points in our DFT code with r²SCAN, at the same k-point, on the structures that VASP relaxed: the perfect cell's and the defect's at a charge of +1. The elements' energies are our DFT code's too, as the chemical potentials are. The structures, the spins, the orbitals that decide which states count and the band masses are VASP's. So are r²SCAN's own gap and band edges above.", "The level (+1/0) is shallow: no deeper state of its electron was found by a search that began in PBEsol, and a hydrogen-like model with a calculated band mass of 0.32 free-electron masses binds it by roughly 0.041 eV.", "At a charge of +1, it has 6 O at 1.89 to 1.94 Å, where Sb had 6 O at 1.95 to 2.00 Å.", "These energies put the crystal 17 meV per atom above its competing phases of other formulas, which is within the functional's error, so it is taken as level with them, which narrows the chemical potentials' range or fixes them.", "Where W has a partly filled d or f shell, its levels are less sure, since r²SCAN misplaces such a shell. At a charge of −1 the extra electrons spread widely from each of the search's usual starting structures that settled in PBEsol, whose conduction band lies too low. So four distorted starting structures were relaxed again at a k-point where that band lies 0.93 eV higher. None gave a settled structure with those electrons localised in the gap. A DX centre isn't ruled out.", "O₂ is taken as no richer than at 1000 K and 1 bar, and all else is at 0 K. With the Fermi level less than 0.70 eV above the valence-band top its energy is below zero, so it would form until it had pushed the Fermi level back."]}, "run_times": {"this_property": ["Our DFT code, r²SCAN single point (16 atoms, 48 k-points): 9 s on 4 vCPUs (Intel Xeon).", "Our DFT code, HSE06 single point with band energies (16 atoms, 84 k-points, bands at 2 k-points): 87 s on 16 vCPUs (AMD EPYC).", "Our DFT code, r²SCAN single point with band energies (16 atoms, 100 k-points, bands at 4 k-points): 13 s on 4 vCPUs (Intel Xeon).", "Our DFT code, r²SCAN DFPT Γ-point phonons, permittivity and Born charges with their ground state (16 atoms, 120 k-points, further k-points of its own for the field's response): 1.9 min on 16 vCPUs (AMD EPYC).", "pydefect, finite-size charge corrections, 10 runs: 2 to 3 s each on 4 vCPUs (AMD EPYC), summing to 22 s.", "Our DFT code, r²SCAN single point, 2 runs (80 atoms, 1 k-point): 19 s and 22 s (charged cell) on 4 vCPUs (Intel Xeon).", "Its runs, timed or not, include those on the perfect crystal, and any on an element, but not those behind its hull of competing phases."]}}